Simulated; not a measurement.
{"formula": "MgB12C2", "space_group": "Imma", "property": "self-trapping of a carrier as a small polaron", "of": {"carrier": "hole"}, "method": {"name": "r²SCAN supercell at one k-point, searched from several distortions in PBEsol, with the carrier's self-interaction avoided by taking its energy from an orbital of the distorted, neutral cell and its forces from a run with a twentieth of it", "program": "VASP 6.6.1, with our DFT code for the permittivities", "known_error": "In 34 cases in oxides and halides, of which only three were free holes, it agreed with measurement on whether a carrier traps itself."}, "notes": ["Only a few of the crystal's bonds and sites were distorted, so a trap elsewhere isn't ruled out.", "The remaining notes are on the crystal's structure and ground state.", "The gap in r²SCAN is typically 20 to 30% too narrow, by our tests."], "structure": {"cell": {"a": 5.603, "b": 9.802, "c": 7.916}, "sites": [["Mg", "4e", 0, 0.25, 0.1379], ["B", "8h", 0, 0.0936, 0.6814], ["B", "8h", 0, 0.1671, 0.4794], ["B", "16j", 0.1615, 0.0641, 0.3396], ["B", "16j", 0.2396, 0.085, 0.948], ["C", "8h", 0, 0.1619, 0.871]], "relaxed_in": "r²SCAN", "starting_structure": "a calculated one from the Materials Project"}, "values": {"trapping_energy_eV": 0.0}, "ground_state": {"method": "r²SCAN", "program": "our DFT code", "energy_above_hull_meV_per_atom": 0, "magnetic_order": "none"}, "notes_on_the_results": {"notes": ["The supercell has 120 atoms, and its images lie 9.7 Å apart. In that cell, at one mean-value k-point, away from Γ, VASP relaxed seven starting distortions with PBEsol, in which none bound the hole, and then the likeliest of them with r²SCAN. In r²SCAN, at that k-point, the undistorted cell's highest filled orbital is 77% on B and 23% on C, counting only what lies within spheres about the atoms.", "No self-trapped hole was found. From the likeliest starting structure it spread too far to count as localised in both functionals, even when the forces that it exerts on the atoms were artificially increased. So the trapping energy is given as 0. A large polaron, wider than the cell, isn't ruled out.", "A starting distortion around a single atom was calculated for B and C, and for no other element. A lower state may have been missed, since the starting structures covered two of the four sites of B."]}, "run_times": {"this_property": ["Our DFT code, r²SCAN single point (30 atoms, 45 k-points): 6 s on 4 vCPUs (AMD EPYC).", "Our DFT code, r²SCAN DFPT Γ-point phonons, permittivity and Born charges with their ground state (30 atoms, 75 k-points, further k-points of its own for the field's response): 52 s on 16 vCPUs (AMD EPYC)."]}}